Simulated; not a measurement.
{"material": "amorphous Ge₂₉Se₃₈Te₃₃", "family": "selector and phase-change alloys", "design": {"base": "Ge", "second": "Te", "second_percent": 33, "third": "Se", "third_percent": 38, "fourth": null, "fourth_percent": 0}, "nominal_atomic_percent": {"Ge": 29.0, "Se": 38.0, "Te": 33.0}, "method": "One cell of this glass, which learned potentials quenched from the melt and DFT then relaxed. One cell's values scatter about the glass's. The melts were cooled under a load, which was chosen to bring six trial glasses near their measured densities. So fast a quench leaves more disorder than a real glass has, and the composition may really crystallise or unmix. VASP then calculated the cells in r²SCAN+rVV10 at one k-point, without spin. A cell counts as relaxed if no force is over 0.15 eV/Å. A learned potential proposes how the ions follow a strain or a field, and directions in which it slides are pinned. That can leave one cell's modulus a fifth too high. The moduli are Voigt's averages, an upper bound. Neighbours are counted within 0.4 Å of the sum of their covalent radii but not across four-membered rings, and their means are over the atoms. The mean bond length averages each kind of bond's median. The formation energy is from the elements' crystals and molecules, whose runs had their own cutoff and k-meshes, with no correction. The electrons' responses are plain r²SCAN's. The spectrum is of independent electrons on a finer mesh, with the empty bands raised by HSE06's shift. Tauc's line is fitted where α is 100,000 to 400,000 per cm. The index is at 1550 nm, from that spectrum alone. The index leaves out the defects' absorption, below the Tauc gap or under 0.25 eV in r²SCAN. A nearly gapless cell's index can be a fifth from the others'.", "check_against_measurements": {"summary": "Against measurements on chalcogenide films and glasses, this method's mean error, and its root-mean-square error in a change, were: density 3% low and 4% (32 cases, and 1 with no value); Young's modulus 14% low and 20% (32 cases); index 7% high and 11% (18 cases); dielectric constant κ 4% high and 24% (8 cases, and 2 with no value); Tauc gap 22% low and 29% (27 cases). Over amorphous materials of all sorts, they were 1% high and 2% for 50 bond lengths, and 1% high and 13% for 53 coordination numbers. Between like materials the Tauc gap did no better than predicting no change. There were too few cases to judge dielectric constant κ. No formation energy or thermal conductivity was compared.", "properties": {"density": {"bar": "met", "least_change_taken_as_resolved": "10%"}, "Young's modulus": {"bar": "missed, with an error in a change of 20%, against a bar of 13% and 44% for predicting no change", "least_change_taken_as_resolved": "22%"}, "refractive index": {"bar": "missed, with an error in a change of 11%, against a bar of 3.5% and 22% for predicting no change", "least_change_taken_as_resolved": "13%"}, "mean bond length": {"bar": "missed, with an error in a change of 2.7% among films, against a bar of 2% and 22% for predicting no change", "least_change_taken_as_resolved": "4%"}, "mean coordination number": {"bar": "missed, with an error in a change of 13% (15% among films), against a bar of 10% and 69% for predicting no change", "least_change_taken_as_resolved": "17%"}}, "failed": {"Tauc gap, between like materials": "an error in a change of 29%, against a bar of 9% and 24% for predicting no change"}}, "atoms_in_the_cell": {"Ge": 29, "Se": 38, "Te": 33}, "density_g_per_cm3": 4.83, "youngs_modulus_gpa": 17.196, "mean_coordination": 2.66, "mean_bond_length_angstrom": 2.524, "formation_energy_ev_per_atom": -0.084, "static_dielectric_constant": 15.341, "refractive_index": 3.23, "tauc_gap_ev": 0.931, "bulk_modulus_gpa": 16.256, "shear_modulus_gpa": 6.496, "electronic_dielectric_constant": 9.396, "hse06_gap_between_levels_at_gamma_ev": 0.932, "failures": [], "structure_from_the_learned_potential": {"cubic_cell_side_angstrom": 14.677, "positions_angstrom": {"Ge": [[2.579, 4.773, 13.965], [13.445, 4.525, 10.064], [12.948, 7.457, 12.534], [12.877, 13.495, 0.853], [7.29, 5.89, 2.355], [9.358, 7.155, 14.102], [14.367, 14.388, 4.241], [7.69, 9.54, 9.198], [5.346, 10.445, 11.582], [11.361, 1.628, 11.037], [8.761, 1.184, 8.295], [12.905, 2.068, 2.168], [3.621, 5.267, 11.092], [13.257, 7.705, 6.273], [7.343, 9.6, 2.266], [2.715, 10.839, 5.663], [8.477, 0.515, 4.119], [8.377, 9.381, 13.255], [7.352, 3.357, 5.297], [12.991, 10.525, 13.104], [1.047, 8.193, 3.854], [2.126, 14.367, 6.946], [13.163, 13.413, 10.614], [11.895, 3.609, 7.471], [1.906, 5.272, 2.175], [13.458, 10.299, 7.723], [7.774, 12.364, 6.388], [13.417, 5.449, 3.544], [6.496, 5.781, 8.742]], "Se": [[12.892, 8.11, 8.561], [13.492, 2.596, 11.63], [14.243, 8.761, 14.068], [2.491, 3.365, 12.07], [3.655, 6.64, 13.036], [11.821, 9.259, 11.456], [14.51, 11.962, 11.994], [8.097, 13.75, 2.235], [14.625, 6.161, 11.412], [8.34, 10.835, 0.493], [6.152, 8.636, 12.861], [1.389, 10.537, 3.711], [8.078, 7.258, 9.826], [14.358, 3.834, 8.046], [0.526, 5.428, 0.236], [6.325, 1.18, 5.049], [11.974, 5.889, 5.407], [13.245, 12.647, 3.048], [11.297, 1.226, 8.703], [6.073, 7.737, 1.469], [11.427, 0.752, 0.881], [3.684, 3.99, 1.263], [12.16, 4.296, 1.857], [0.906, 7.259, 6.008], [11.39, 14.141, 12.015], [11.591, 11.657, 14.67], [11.302, 5.131, 9.403], [12.773, 9.89, 5.468], [14.504, 13.821, 6.529], [5.65, 4.272, 10.396], [13.75, 7.628, 2.628], [12.908, 1.579, 4.472], [11.341, 5.947, 13.396], [0.725, 4.162, 3.916], [9.094, 8.855, 3.748], [2.953, 7.272, 2.839], [5.374, 10.053, 9.224], [3.443, 13.133, 5.353]], "Te": [[4.389, 6.407, 7.304], [5.489, 1.305, 14.436], [9.548, 3.124, 12.073], [2.462, 13.277, 9.383], [3.992, 0.783, 10.357], [9.962, 13.648, 5.526], [4.999, 9.466, 5.582], [4.294, 12.345, 1.036], [8.035, 0.339, 0.023], [8.873, 11.027, 11.163], [5.85, 5.274, 4.412], [0.24, 14.195, 14.078], [8.313, 4.287, 7.543], [7.801, 1.405, 10.846], [0.695, 1.688, 1.155], [7.691, 13.391, 8.868], [9.779, 6.9, 2.284], [2.01, 0.24, 3.195], [1.454, 10.503, 7.985], [6.57, 12.628, 12.193], [11.916, 12.164, 8.686], [2.816, 10.564, 12.012], [6.158, 11.357, 3.867], [7.409, 5.571, 13.28], [8.97, 10.038, 7.012], [9.431, 2.929, 3.784], [3.021, 2.088, 6.868], [0.332, 0.595, 10.273], [4.077, 13.817, 13.279], [7.866, 3.902, 0.77], [2.446, 6.702, 9.287], [5.384, 0.747, 7.947], [2.745, 10.258, 0.08]]}}, "structure_relaxed_by_dft": {"cubic_cell_side_angstrom": 14.742, "positions_angstrom": {"Ge": [[2.523, 4.817, 13.899], [13.567, 4.562, 10.136], [12.994, 7.461, 12.598], [12.881, 13.629, 0.858], [7.165, 5.688, 2.447], [9.471, 6.968, 14.42], [14.383, 14.523, 4.249], [7.861, 9.596, 9.377], [5.394, 10.543, 11.654], [11.352, 1.745, 11.071], [8.869, 1.242, 8.285], [12.971, 2.198, 2.173], [3.704, 5.273, 11.04], [13.467, 7.791, 6.336], [7.156, 9.328, 2.214], [2.597, 10.95, 5.629], [8.657, 0.391, 4.112], [8.404, 9.1, 13.354], [7.264, 3.257, 5.256], [12.99, 10.605, 13.205], [1.075, 8.279, 3.809], [2.11, 14.479, 6.968], [13.215, 13.549, 10.666], [12.155, 3.513, 7.5], [1.901, 5.35, 2.076], [13.459, 10.417, 7.765], [7.858, 12.348, 6.401], [13.54, 5.523, 3.591], [6.57, 5.818, 8.71]], "Se": [[13.069, 8.206, 8.618], [13.593, 2.618, 11.709], [14.278, 8.835, 14.122], [2.518, 3.374, 12.028], [3.636, 6.66, 12.983], [11.839, 9.304, 11.567], [14.509, 12.081, 12.131], [8.197, 13.711, 2.214], [14.699, 6.275, 11.411], [8.28, 10.599, 0.574], [6.091, 8.656, 12.844], [1.331, 10.633, 3.632], [8.144, 7.247, 9.902], [14.588, 3.823, 8.183], [0.475, 5.47, 0.16], [6.46, 0.987, 5.002], [12.264, 5.875, 5.583], [13.216, 12.801, 3.059], [11.463, 1.238, 8.733], [6.081, 7.434, 1.254], [11.493, 0.886, 0.882], [3.664, 4.058, 1.142], [12.21, 4.439, 1.919], [1.066, 7.431, 6.009], [11.408, 14.278, 12.023], [11.582, 11.774, 0.029], [11.447, 5.104, 9.337], [12.825, 9.942, 5.507], [14.532, 13.953, 6.542], [5.717, 4.25, 10.319], [13.803, 7.699, 2.661], [12.99, 1.703, 4.475], [11.454, 5.867, 13.277], [0.809, 4.272, 3.902], [8.316, 8.699, 4.216], [2.955, 7.37, 2.711], [5.573, 10.21, 9.266], [3.355, 13.231, 5.322]], "Te": [[4.435, 6.379, 7.287], [5.734, 1.402, 14.503], [9.512, 3.394, 12.003], [2.498, 13.421, 9.412], [4.087, 0.825, 10.312], [10.123, 13.68, 5.647], [4.812, 9.516, 5.579], [4.344, 12.627, 1.006], [8.212, 0.255, 0.032], [8.928, 11.006, 11.513], [5.481, 4.883, 4.281], [0.193, 14.284, 14.144], [8.341, 4.452, 7.35], [7.908, 1.441, 10.898], [0.687, 1.735, 1.143], [7.837, 13.507, 8.86], [9.399, 6.526, 3.467], [1.962, 0.273, 3.196], [1.383, 10.673, 7.995], [6.695, 12.659, 12.357], [11.865, 12.192, 8.827], [2.866, 10.835, 12.114], [5.685, 11.135, 3.458], [7.503, 5.489, 13.238], [9.294, 10.173, 7.315], [9.418, 2.9, 3.826], [3.149, 2.061, 6.824], [0.35, 0.686, 10.416], [4.173, 14.083, 13.286], [7.955, 3.874, 0.716], [2.755, 7.0, 9.363], [5.531, 0.578, 7.921], [2.804, 10.488, 0.104]]}}, "run_times": ["melt and quench on a learned NEP in LAMMPS, and an anneal on PET-MAD-S 1.6, 6 runs (100 atoms): 903 to 1,177 s each on 4 vCPUs (AMD EPYC).", "r²SCAN+rVV10 relaxation in VASP, 6 runs (100 atoms): 433 to 1,400 s each on 16 vCPUs (AMD EPYC, Intel Xeon).", "r²SCAN response to a field in VASP, 4 runs (100 atoms): 3,098 to 6,825 s each on 16 vCPUs (AMD EPYC, Intel Xeon).", "r²SCAN+rVV10 force constants in VASP, 2 runs (100 atoms): 375 to 808 s each on 16 vCPUs (AMD EPYC).", "r²SCAN+rVV10 elastic constants in VASP, 6 runs (100 atoms): 891 to 2,380 s each on 16 vCPUs (AMD EPYC).", "HSE06 levels in VASP, 4 runs (100 atoms): 205 to 265 s each on 16 vCPUs (AMD EPYC, Intel Xeon).", "r²SCAN optical spectrum in VASP, 4 runs (100 atoms): 709 to 1,191 s each on 16 vCPUs (AMD EPYC)."]}